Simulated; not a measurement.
{"formula": "Rh4InBi12", "space_group": "Im-3", "property": "orbital make-up of the electronic states", "method": {"name": "r²SCAN+rVV10, with Löwdin's projections of the states", "program": "our DFT code", "known_error": "In our tests on 61 crystals, our DFT code and VASP agreed within 0.05 eV on a centre and 1 point on a share nine times in ten, but another choice of orbitals often changes a share by 10 to 60% of itself, and typically moves a centre by 0.1 eV, or by 0.3 for an early metal's d and 0.7 for a metal's p."}, "notes": ["Our DFT code projects the states on free atoms' orbitals, made orthogonal by Löwdin's method, and our own script averages over energy, so counts and shares are approximate.", "A shell's centre is the mean energy of the middle 80% of its filled states, over all its element's atoms, and its marks are the means around their 10% and 90% points. Its count includes its share of the bonds, so a formally empty shell has one too.", "Energies are from the Fermi level, and states are counted down to −12 eV, or −17 for In 5s, In 5p, Bi 6s and Bi 6p. A shell may have gaps between its marks, so its centre is a mean and needn't be a level. Weight in a distant band can pull a mark far out, and the centre too.", "Densities of states are of both spins, and are converged to about 5%, except beside narrow peaks and in dips. Those at the Fermi level are averaged over about 0.1 eV, so beside a steep edge they take in its tail.", "The rest of the states lies in shells that aren't named, such as most elements' outer s, or in no orbital, as between the atoms. Most metals' empty p shells aren't projected on, so their neighbours' counts and shares take in part of that weight.", "These states are calculated without spin–orbit coupling, which would split Bi 6p and In 5p."], "structure": {"cell": {"a": 9.701}, "sites": [["Rh", "8c", 0.25, 0.25, 0.25], ["In", "2a", 0, 0, 0], ["Bi", "24g", 0, 0.1579, 0.3349]], "relaxed_in": "r²SCAN+rVV10", "starting_structure": "a calculated one from the Alexandria database"}, "values": {"filled_shells": {"Rh 4d": {"electrons_per_atom": 8.4, "centre_eV": -2.76, "lower_mark_eV": -4.3, "upper_mark_eV": -1.5}, "In 5s": {"electrons_per_atom": 1.7, "centre_eV": -4.55, "lower_mark_eV": -6.2, "upper_mark_eV": -1.7}, "In 5p": {"electrons_per_atom": 1.3, "centre_eV": null, "lower_mark_eV": null, "upper_mark_eV": -0.6}, "Bi 6s": {"electrons_per_atom": 1.8, "centre_eV": -11.13, "lower_mark_eV": -12.7, "upper_mark_eV": -7.2}, "Bi 6p": {"electrons_per_atom": 3.1, "centre_eV": -3.03, "lower_mark_eV": -6.5, "upper_mark_eV": -0.9}}, "states_at_the_fermi_level_per_eV_per_atom": 0.34, "mean_states_per_eV_per_atom_in_ranges_from_the_fermi_level": {"−1.5 to 0 eV": 0.49, "−0.3 to 0 eV": 0.19, "0 to 0.3 eV": 0.46, "0 to 1.5 eV": 0.49}, "shares_at_the_fermi_level_percent": {"Bi 6p": 46, "Rh 4d": 28, "In 5p": 12, "Bi 6s": 11, "In 5s": 1, "the rest": 3}, "states_at_the_fermi_level_per_eV_per_atom_of_its_element": {"Rh 4d": 0.4, "In 5s": 0.037, "In 5p": 0.67, "Bi 6s": 0.055, "Bi 6p": 0.22}}, "ground_state": {"method": "r²SCAN+rVV10", "program": "our DFT code", "energy_above_hull_meV_per_atom": 15, "magnetic_order": "none"}, "notes_on_the_results": {"notes": ["Part of In 5p lies far down, among the s bands, which pull its lower mark down to −12.1 eV, and can pull its centre too, which comes out at −4.53 eV, so neither is given as a value.", "Within 1.5 eV of the Fermi level the density of states, per eV and atom and averaged over about 0.1 eV, is highest (0.95) at the lower end of that range. Within 1.5 eV of the Fermi level it is lowest (0.069) at −0.30 eV."]}, "run_times": {"this_property": ["Our DFT code, r²SCAN+rVV10 single point with density of states (17 atoms, 5×5×5 k-mesh, 10×10×10 k-mesh for the density of states): 28 s on 16 vCPUs (AMD EPYC)."]}}